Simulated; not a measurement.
{"material": "amorphous Nb₂₆Pb₁₆Te₅₈ oxide", "family": "optical oxide films and glasses", "design": {"base": "Te", "second": "Nb", "second_percent": 26, "third": "Pb", "third_percent": 16, "fourth": null, "fourth_percent": 0}, "nominal_atomic_percent": {"Nb": 8.75, "O": 66.33, "Pb": 5.39, "Te": 19.53}, "method": "One cell of this glass, which learned potentials quenched from the melt and DFT then relaxed. One cell's values scatter about the glass's. Springs kept the hot anions from pairing. So fast a quench leaves more disorder than a real glass has, and the composition may really crystallise or unmix. VASP then calculated the cells in r²SCAN+rVV10 at one k-point, without spin. A cell counts as relaxed if no force is over 0.15 eV/Å. A learned potential proposes how the ions follow a strain or a field, and directions in which it slides are pinned. That can leave one cell's modulus a fifth too high. The moduli are Voigt's averages, an upper bound. Neighbours are counted within 1.32 times the cation's usual distance to its three nearest anions, and their means are over the cations. The mean bond length averages each kind of bond's median. The formation energy is from the elements' crystals and molecules, whose runs had their own cutoff and k-meshes, with no correction. The electrons' responses are plain r²SCAN's. The spectrum is of independent electrons on a finer mesh, with the empty bands raised by HSE06's shift. Tauc's line is fitted where α is 30,000 to 200,000 per cm, and no gap is given where it ends well below the cells' lowest transitions. The index is at 633 nm, from ε∞ in a finite field, with that spectrum's dispersion.", "check_against_measurements": {"summary": "Against measurements on dense films and bulk glasses of oxides and oxynitrides, this method's mean error, and its root-mean-square error in a change, were: density 1% low and 5% (45 cases); Young's modulus 18% low and 21% (29 cases); index 1% high and 3% (34 cases); dielectric constant κ 3% low and 37% (76 cases); Tauc gap 13% low and 23% (31 cases, and 1 with no value). Over amorphous materials of all sorts, they were 1% high and 2% for 50 bond lengths, and 1% high and 13% for 53 coordination numbers. No formation energy or thermal conductivity was compared.", "properties": {"density": {"bar": "met", "least_change_taken_as_resolved": "12%"}, "Young's modulus": {"bar": "missed, with an error in a change of 21% (23% among films), against a bar of 11% and 64% for predicting no change", "least_change_taken_as_resolved": "26%"}, "refractive index": {"bar": "missed, with an error in a change of 4.1% among films, against a bar of 3.5% and 19% for predicting no change", "least_change_taken_as_resolved": "7%"}, "dielectric constant κ": {"bar": "missed, with an error in a change of 37% (45% among films), against a bar of 15% and 90% for predicting no change", "least_change_taken_as_resolved": "57%"}, "Tauc gap": {"bar": "missed, with an error in a change of 23%, against a bar of 9% and 39% for predicting no change", "least_change_taken_as_resolved": "26%"}, "mean bond length": {"bar": "missed, with an error in a change of 2.7% among films, against a bar of 2% and 22% for predicting no change", "least_change_taken_as_resolved": "4%"}, "mean coordination number": {"bar": "missed, with an error in a change of 13% (15% among films), against a bar of 10% and 69% for predicting no change", "least_change_taken_as_resolved": "17%"}}}, "atoms_in_the_cell": {"Nb": 10, "O": 68, "Pb": 5, "Te": 19}, "density_g_per_cm3": 5.785, "youngs_modulus_gpa": 53.906, "mean_coordination": 4.706, "mean_bond_length_angstrom": 2.058, "formation_energy_ev_per_atom": -1.752, "static_dielectric_constant": 27.759, "refractive_index": 2.249, "tauc_gap_ev": 3.573, "bulk_modulus_gpa": 41.466, "shear_modulus_gpa": 21.003, "electronic_dielectric_constant": 4.758, "hse06_gap_between_levels_at_gamma_ev": 3.59, "failures": [], "structure_from_the_learned_potential": {"cubic_cell_side_angstrom": 11.653, "positions_angstrom": {"Nb": [[7.202, 7.206, 1.967], [0.013, 3.056, 10.747], [2.412, 5.869, 5.062], [8.226, 10.08, 3.912], [11.437, 0.244, 0.482], [3.806, 6.709, 1.941], [2.553, 9.516, 11.457], [8.662, 4.767, 11.254], [10.837, 11.202, 5.973], [6.387, 10.469, 7.135]], "O": [[3.004, 9.965, 4.335], [5.989, 4.303, 7.507], [3.891, 4.731, 2.698], [8.679, 5.416, 7.201], [8.061, 2.976, 6.082], [9.684, 11.369, 0.42], [5.108, 1.968, 6.532], [5.256, 10.676, 5.297], [7.627, 9.632, 5.63], [11.513, 1.211, 6.837], [2.419, 2.234, 6.791], [7.524, 4.575, 9.66], [0.751, 11.362, 4.83], [2.941, 8.346, 1.272], [5.508, 6.695, 2.9], [0.108, 0.287, 2.28], [4.103, 2.879, 8.865], [5.455, 7.637, 0.726], [2.566, 6.867, 3.414], [6.771, 0.89, 0.683], [0.015, 3.907, 6.91], [6.928, 6.524, 5.709], [10.224, 4.328, 3.881], [7.941, 3.182, 0.309], [5.752, 3.722, 4.642], [11.025, 2.324, 0.683], [1.878, 7.37, 10.526], [3.355, 5.726, 0.45], [9.472, 11.556, 4.877], [0.783, 10.237, 0.245], [8.141, 6.268, 3.199], [10.958, 1.169, 9.909], [9.374, 6.539, 10.373], [7.062, 8.923, 2.931], [4.18, 6.433, 5.675], [3.505, 10.935, 0.317], [1.517, 2.894, 9.448], [10.967, 6.86, 2.675], [4.656, 10.939, 7.746], [9.773, 9.169, 3.434], [7.201, 0.479, 6.862], [10.059, 3.761, 10.16], [9.677, 7.038, 5.287], [0.563, 6.396, 5.152], [2.051, 5.788, 7.093], [9.802, 9.252, 10.205], [7.414, 5.868, 0.555], [10.002, 5.052, 1.02], [4.768, 2.227, 2.419], [5.02, 6.232, 9.735], [3.816, 2.32, 11.349], [7.367, 9.79, 8.559], [1.946, 9.833, 9.542], [0.615, 7.896, 8.008], [8.56, 8.249, 0.835], [7.465, 2.65, 2.999], [2.469, 9.521, 6.773], [9.895, 11.152, 7.814], [1.097, 4.497, 11.611], [2.726, 0.558, 2.94], [5.545, 8.431, 7.021], [8.157, 0.821, 9.745], [4.212, 8.928, 10.278], [1.384, 1.324, 11.377], [2.209, 4.12, 4.753], [0.49, 5.354, 9.354], [7.721, 11.589, 2.908], [10.825, 9.338, 6.08]], "Pb": [[7.837, 10.54, 10.961], [4.985, 11.549, 2.224], [6.281, 2.334, 10.399], [9.375, 8.669, 7.951], [2.591, 2.714, 1.776]], "Te": [[2.421, 8.42, 8.392], [4.095, 3.466, 7.078], [3.506, 11.011, 6.011], [0.183, 5.889, 7.564], [7.008, 5.688, 8.169], [5.683, 7.796, 10.474], [2.796, 1.558, 9.95], [2.291, 5.519, 10.411], [5.508, 7.762, 5.286], [1.592, 10.736, 3.207], [8.257, 1.542, 1.708], [8.522, 5.399, 5.132], [11.124, 7.946, 4.347], [9.587, 1.261, 8.592], [0.82, 2.599, 5.836], [10.124, 7.896, 11.452], [6.767, 1.898, 5.389], [11.219, 4.963, 2.466], [5.671, 3.88, 2.759]]}}, "structure_relaxed_by_dft": {"cubic_cell_side_angstrom": 11.628, "positions_angstrom": {"Nb": [[7.21, 7.166, 1.881], [0.102, 3.045, 10.792], [2.609, 5.632, 4.756], [8.191, 10.108, 3.902], [11.325, 0.213, 0.469], [3.808, 6.885, 2.002], [2.545, 9.519, 11.327], [8.833, 4.766, 11.265], [10.824, 11.198, 5.948], [6.253, 10.443, 7.113]], "O": [[2.986, 9.987, 4.248], [6.027, 4.048, 7.603], [3.679, 4.948, 3.131], [8.675, 5.319, 7.178], [8.104, 2.889, 6.078], [9.561, 11.327, 0.461], [4.934, 2.035, 6.322], [5.186, 10.696, 5.245], [7.564, 9.693, 5.6], [11.511, 1.209, 6.818], [2.404, 2.082, 7.055], [7.586, 4.542, 9.67], [0.74, 11.313, 4.769], [3.013, 8.473, 1.235], [5.536, 6.703, 2.877], [0.012, 0.197, 2.28], [4.236, 2.498, 8.936], [5.486, 7.694, 0.687], [2.702, 7.199, 3.48], [6.749, 0.938, 0.726], [0.179, 3.898, 6.906], [6.975, 6.592, 5.719], [10.013, 4.364, 3.792], [8.098, 3.133, 0.301], [5.879, 3.936, 4.656], [10.965, 2.281, 0.694], [1.884, 7.357, 10.624], [3.288, 5.675, 0.688], [9.485, 11.576, 4.828], [0.757, 10.236, 0.178], [8.106, 6.278, 3.209], [10.973, 1.103, 9.918], [9.41, 6.551, 10.334], [7.136, 8.931, 2.879], [4.231, 6.362, 5.657], [3.481, 10.972, 0.167], [1.651, 2.833, 9.584], [10.857, 6.918, 2.611], [4.504, 10.908, 7.671], [9.852, 9.161, 3.457], [7.047, 0.529, 6.871], [10.166, 3.792, 10.099], [9.728, 6.883, 5.28], [0.728, 5.628, 4.317], [1.906, 6.112, 6.625], [9.713, 9.263, 10.18], [7.425, 5.826, 0.547], [10.036, 5.103, 1.018], [4.574, 2.231, 2.741], [4.774, 6.193, 9.874], [3.826, 2.249, 11.496], [7.264, 9.827, 8.536], [1.908, 9.827, 9.433], [0.527, 7.912, 7.997], [8.582, 8.238, 0.811], [7.29, 2.783, 2.883], [2.283, 9.622, 6.683], [9.871, 11.127, 7.794], [1.02, 4.581, 11.571], [2.626, 0.459, 2.769], [5.474, 8.444, 6.976], [8.169, 0.815, 9.714], [4.221, 8.935, 10.191], [1.384, 1.333, 11.506], [2.602, 3.791, 5.147], [0.768, 5.359, 9.134], [7.571, 11.628, 3.034], [10.731, 9.315, 5.997]], "Pb": [[7.737, 10.546, 10.957], [4.952, 11.536, 2.201], [6.337, 2.424, 10.337], [9.29, 8.702, 7.933], [2.44, 2.58, 1.833]], "Te": [[2.333, 8.462, 8.215], [4.008, 3.368, 7.273], [3.429, 11.048, 5.896], [0.209, 5.872, 7.452], [7.044, 5.515, 8.122], [5.625, 7.738, 10.392], [2.846, 1.42, 10.109], [2.391, 5.559, 10.516], [5.492, 7.71, 5.259], [1.504, 10.634, 3.143], [8.207, 1.637, 1.721], [8.453, 5.331, 5.008], [11.015, 7.932, 4.331], [9.621, 1.253, 8.593], [0.995, 2.57, 5.876], [10.141, 7.921, 11.405], [6.732, 1.899, 5.429], [11.289, 5.038, 2.625], [5.507, 3.882, 2.834]]}}, "run_times": ["melt and quench on the learned potential PET-MAD-S 1.6 (with VASP's single points, to correct its pressure), 6 runs (97 to 102 atoms): 5,488 to 9,330 s each on 4 vCPUs (AMD EPYC).", "r²SCAN+rVV10 relaxation in VASP, 6 runs (97 to 102 atoms): 845 to 2,644 s each on 16 vCPUs (AMD EPYC, Intel Xeon).", "r²SCAN response to a field in VASP, 4 runs (97 to 102 atoms): 2,818 to 3,556 s each on 16 vCPUs (AMD EPYC).", "r²SCAN response to a field in VASP (again, by damped steps, as the Born charges had missed their sum rule) (97 atoms): 5,662 s on 16 vCPUs (AMD EPYC).", "r²SCAN+rVV10 force constants in VASP, 4 runs (97 to 102 atoms): 665 to 1,228 s each on 16 vCPUs (AMD EPYC).", "r²SCAN+rVV10 elastic constants in VASP, 6 runs (97 to 102 atoms): 1,064 to 1,359 s each on 16 vCPUs (AMD EPYC, Intel Xeon).", "HSE06 levels in VASP, 4 runs (97 to 102 atoms): 251 to 324 s each on 16 vCPUs (AMD EPYC).", "r²SCAN optical spectrum in VASP, 4 runs (97 to 102 atoms): 800 to 1,878 s each on 16 vCPUs (AMD EPYC, Intel Xeon)."]}